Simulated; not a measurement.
{"formula": "VCoP", "space_group": "Pnma", "property": "phonon-limited electrical resistivity", "method": {"name": "An attempt at harmonic phonons and their coupling to the electrons by linear response in r²SCAN, without spin–orbit coupling, and then at the Boltzmann equation, whose result our own script scales to the converged plasma energy", "program": "dft", "known_error": "In our tests it gave 0.35 to 1.6 times the measured resistivities of 37 compounds, and typically 0.85 times."}, "notes": ["Spin fluctuations are left out, and if they are strong here they would add to the resistivity.", "The remaining notes are on the crystal's structure and ground state.", "r²SCAN can give a metal moments that are too large, or that the real one lacks, and can choose the wrong order."], "caution": "Some of these results are doubtful; see the notes after them.", "structure": {"cell": {"a": 5.818, "b": 3.544, "c": 6.622}, "sites": [["V", "4c", 0.0262, 0.25, 0.1728], ["Co", "4c", 0.1405, 0.25, 0.5619], ["P", "4c", 0.2661, 0.25, 0.8759]], "relaxed_in": "r²SCAN", "starting_structure": "a calculated one from the Materials Project"}, "values": {"resistivity_300K_microohm_cm": null}, "ground_state": {"method": "r²SCAN", "program": "dft", "energy_above_hull_meV_per_atom": 0, "magnetic_order": "antiferromagnetic"}, "notes_on_the_results": {"notes": ["No value is given. The ground state has moments, which a run in PBEsol didn't keep, and this calculation is of the crystal without them.", "The run for the linear response has 14.2 times as many states at the Fermi level as the ground state's, so its coupling could be that of another state. Relaxed again, its volume is 1.7% smaller and its cell's proportions change by 3%. The run's numbers follow all the same. They may be far off.", "The DFT code relaxed the crystal again in r²SCAN, where its volume is 1.7% smaller and its cell's proportions change by 3%. Linear response gave its harmonic phonons and their coupling to the electrons, on a mesh that stands for a supercell 11 Å wide. The electrons' smearing of 0.4 eV, with which the phonons were calculated, can hide a weak charge-density wave. For the sums over the Fermi surface, the phonons and their coupling were interpolated onto a much denser mesh.", "By the Boltzmann equation, phonons give a perfect crystal 116 μΩ cm at 300 K, as the inverse of its mean conductivity. It is 222 along a, 78.2 along b and 117 along c.", "Carriers, in r²SCAN: a plasma energy of 2.22 eV, 1.06 states per eV per atom at the Fermi level, and a root mean square speed of 0.14 × 10⁶ m/s. The plasma energy is a root mean square over directions. It is 1.60 along a, 2.73 along b and 2.18 along c. The density of states is averaged over much less than 0.1 eV, and a mean over that range differs from it.", "Scattering: λ = 0.69, and λ_tr = 0.68 with each collision counted by how much it turns the current. Half of λ_tr comes from phonons under 24.9 meV. The lifetime, by Drude's formula, is 8.55 fs.", "In μΩ cm, the resistivity is 1207 λ_tr over the square of the plasma energy in eV, times 0.91 for how fully 300 K excites the phonons, and times 0.77 for the rest: the current favours the states that scatter least, and the bands change within kT of the Fermi level. With only the temperature and the phonons' excitation changed, as in Ziman's formula, it rises by 0.391% per K at 300 K, and falls to 12.7 μΩ cm at 77 K, where that formula errs high. Half of the resistivity at 77 K comes from phonons under 17.9 meV.", "The mean free path, weighted by the current, is 1.88 nm. That is so short that a real crystal's resistivity would begin to saturate, below this value. A square wire 8 nm wide along b, the best of three directions at right angles, would have 92.5 μΩ cm, if its walls scatter every electron diffusely. Wires in other directions may differ: in our two tests on cubic metals, they gave up to 7% more in NiAl, and about twice as much in ReO₃.", "By Drude's formula, the resistivity is scaled from the plasma energy on the Fermi surface's mesh to the converged one. The mean free path isn't scaled, and its change with the mesh isn't given. With an eighth of the points on the mesh for the Fermi surface, the resistivity comes out within 1%, and the wire's differs by under 1%. The density of states on the mesh for the Fermi surface is 6% above the converged one, so λ is probably about as much too high. The figure that is given for the states at the Fermi level is the converged one, and not the mesh's. There were 2 runs, in which the phonons' mesh, the k-points and the Fermi surface's mesh stood for supercells of the following widths. At 11, 34 and 90 Å, the Fermi surface wasn't well resolved, and λ was 0.69. The run at 11, 34 and 135 Å gave this result. The phonons' own mesh wasn't refined. At q = (0, 0, 0.5), q = (0, 0.5, 0.5), q = (0.5, 0, 0) and q = (0.5, 0.5, 0) in the reciprocal axes of the cell that is given, where a distortion would double the primitive cell, the phonons are merely interpolated, so an instability there could be missed.", "The remaining notes are on the crystal's structure and ground state.", "The ground state's bands, in r²SCAN, touch or overlap only slightly, and that functional can close a real gap."]}, "run_times": {"this_property": ["r²SCAN single point, 2 runs (12 atoms): 10 s (72 k-points) and 29 s (660 k-points) on 4 vCPUs (Intel Xeon).", "r²SCAN relaxation (12 atoms, 280 k-points, 8 steps): 9 s on 16 vCPUs (Intel Xeon).", "r²SCAN DFPT electron–phonon coupling with its ground state, Boltzmann resistivity and Eliashberg equations, 2 runs (12 atoms, 216 k-points, 8-point q-mesh): 68 min (4,096-point fine k- and q-mesh) and 85 min (13,824-point fine k- and q-mesh) on 60 vCPUs (Intel Xeon).", "Together these used 153 vCPU-hours."]}}